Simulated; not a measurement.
{"formula": "KNa2PO3S", "space_group": "Cm", "property": "relaxed structure and formation energy", "method": {"name": "r²SCAN", "program": "dft", "known_error": "On oxides and halides in our tests, it missed measured formation enthalpies by 0.07 eV per atom and volumes by 1% on average. Its competing phases and elements may have used any of our builds. Put on one zero, their energies agreed within 0.13 meV per atom in nine of ten, but about one magnetic run in fifty ended in another state."}, "notes": ["A learned potential took the relaxation's first steps, and DFT finished it. No distortion of lower symmetry was looked for, except any that an order of spins or orbitals brings, so the crystal may be unstable against one.", "The hull is built from a list of measured and predicted phases of these elements, in the same method. Most of those were relaxed by a learned potential and then loosely by DFT, which in a few left the potential's cell as it was.", "A label such as O1 counts that element's sites, in the structure's order.", "Our list of phases has no other structure of this formula, so none was compared.", "The gap in r²SCAN is typically 20 to 30% too narrow, by our tests."], "values": {"formation_energy_eV_per_atom": -2.074, "energy_above_hull_meV_per_atom": 14, "cohesive_energy_eV_per_atom": 4.31, "band_gap_eV": 4.68, "gap_is_direct": false, "least_direct_gap_eV": 4.96, "density_g_per_cm3": 2.48, "volume_Å3_per_atom": 16.4, "magnetic_order": "none", "dimensions_of_bonding": 3, "is_polar": true, "nearest_neighbours_Å": {"P–O": 1.53, "P–S": 2.1, "Na–O": 2.29, "K–O": 2.74}, "neighbours": {"K": "5 O (1 at 2.74, 2 at 2.85 and 2 at 3.01 Å) and 2 S at 3.09 and 3.34 Å", "Na": "3 O (1 at 2.29, 1 at 2.31 and 1 at 2.41 Å) and 2 S at 2.82 and 2.94 Å [distorted NaO₃S₂ square pyramid]", "P": "3 O (1 at 1.53 and 2 at 1.54 Å) and 1 S at 2.10 Å", "O1": "1 P at 1.53 Å, 2 Na at 2.29 Å and 1 K at 2.74 Å", "O2": "1 P at 1.54 Å, 2 Na at 2.31 and 2.41 Å and 2 K at 2.85 and 3.01 Å", "S": "1 P at 2.10 Å, 4 Na (2 at 2.82 and 2 at 2.94 Å) and 2 K at 3.09 and 3.34 Å"}, "shortest_distances_of_other_pairs_Å": {"Na–P": 3.18, "K–Na": 3.37, "Na–Na": 3.4, "K–P": 3.42}, "lowest_mixture_of_other_formulas": [{"formula": "Na3PO3S", "space_group": "R3c", "share_of_atoms": 0.667, "formation_energy_eV_per_atom": -2.072, "structure_is_from": "the Materials Project"}, {"formula": "K3PO3S", "space_group": "P2_1/m", "share_of_atoms": 0.333, "formation_energy_eV_per_atom": -2.122, "structure_is_from": "OQMD"}], "energy_above_that_mixture_meV_per_atom": 14}, "structure": {"cell": {"a": 7.671, "b": 7.9, "c": 5.483, "beta": 127.86}, "sites": [["K", "2a", 0, 0, 0], ["Na", "4b", -0.0012, 0.2845, 0.4565], ["P", "2a", 0.3932, 0, 0.8911], ["O", "2a", 0.3785, 0, 0.5991], ["O", "4b", 0.2905, 0.1608, 0.9123], ["S", "2a", 0.724, 0, 0.29]], "relaxed_in": "r²SCAN", "before_relaxation": {"source": "a calculated one from the Open Quantum Materials Database", "space_group": "Cm", "cell": {"a": 7.535, "b": 7.94, "c": 5.476, "beta": 127.82}, "sites": [["K", "2a", 0, 0, 0], ["Na", "4b", 0.0062, 0.2841, 0.4546], ["P", "2a", 0.4036, 0, 0.8947], ["O", "2a", 0.3895, 0, 0.6009], ["O", "4b", 0.2969, 0.1615, 0.9131], ["S", "2a", 0.7375, 0, 0.2973]]}}, "notes_on_the_results": {"notes": ["Through its 3 O and 2 S, Na shares edges with 1 Na and 1 P, and corners with 7 Na (Na–S/O–Na 84 to 146°) and 3 P. Through its 3 O and 1 S, P shares edges with 2 Na, and corners with 6 Na. That count leaves out K.", "The formation energy is relative to bcc K, bcc Na, black P (measured enthalpies usually start from red P or else from white P, which lies higher), O₂ molecules and orthorhombic S₈.", "No moments survive from a start with parallel spins.", "The band gap is indirect, from a point near k = (0.54, 0, 0) to Γ. The least direct gap lies at Γ. Here k is in the reciprocal axes of the conventional cell."]}, "run_times": {"relaxation_and_ground_state": ["The learned potential PET-MAD, first guess at the structure, which DFT may not use (8 atoms): 18 s on 4 vCPUs (Intel Xeon).", "r²SCAN single point, 2 runs (8 atoms): 11 s (294 k-points) and 13 s (75 k-points, spin-polarised) on 4 vCPUs (Intel Xeon).", "r²SCAN relaxation (8 atoms, 75 k-points, 5 steps): 9 s on 4 vCPUs (Intel Xeon).", "r²SCAN single point with band energies, 2 runs (8 atoms, 75 k-points): 10 s (bands at 31 k-points) and 23 s (bands at 145 k-points) on 4 vCPUs (Intel Xeon).", "Together these used 5.6 vCPU-minutes."]}}